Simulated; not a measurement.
{"formula": "Li4NiSi2O7", "space_group": "P1", "property": "relaxed structure and formation energy", "method": {"name": "r²SCAN+U (U = 2.4 eV on Ni)", "program": "dft", "known_error": "On oxides and halides with a U in our tests, it missed measured formation enthalpies by 0.03 eV per atom and volumes by 1% on average. Its competing phases and elements may have used any of our builds. Put on one zero, their energies agreed within 0.13 meV per atom in nine of ten, but about one magnetic run in fifty ended in another state."}, "notes": ["A learned potential took the relaxation's first steps, and DFT finished it. No distortion of lower symmetry was looked for, except any that an order of spins or orbitals brings, so the crystal may be unstable against one.", "The hull is built from a list of measured and predicted phases of these elements, in the same method. Most of those were relaxed by a learned potential and then loosely by DFT, which in a few left the potential's cell as it was.", "The energies of the metals with a U, and of O₂, F₂ and Cl₂, each have a shift that is fitted to measured formation enthalpies.", "A label such as Li1 counts that element's sites, in the structure's order.", "The formation energy is relative to bcc Li, Ni's fitted energy, diamond Si and O₂'s fitted energy.", "Its gap is called direct or indirect in the zone of the magnetic cell, which is twice as large as the crystal's primitive cell and folds its bands.", "In our tests on oxides of divalent Mn or Ni, the gap in r²SCAN with a U was mostly too narrow, by up to 1.8 eV.", "r²SCAN+U can choose the wrong magnetic order, or give one to a crystal that really has none."], "caution": "Some of these results are doubtful; see the notes after them.", "structure": {"cell": {"a": 4.449, "b": 5.204, "c": 6.704, "alpha": 98.72, "beta": 91.49, "gamma": 114.73}, "sites": [["Li", "1a", 0, 0, 0], ["Li", "1a", 0.1281, 0.2699, 0.4215], ["Li", "1a", 0.4226, 0.863, 0.2958], ["Li", "1a", 0.5796, 0.1521, 0.7072], ["Ni", "1a", 0.3083, 0.6005, 0.8651], ["Si", "1a", 0.7204, 0.4146, 0.1417], ["Si", "1a", 0.8801, 0.7164, 0.5647], ["O", "1a", 0.0538, 0.6701, 0.0839], ["O", "1a", 0.2047, 0.9735, 0.5101], ["O", "1a", 0.4215, 0.3052, 0.9596], ["O", "1a", 0.6057, 0.5627, 0.353], ["O", "1a", 0.7005, 0.834, 0.7406], ["O", "1a", 0.7855, 0.1502, 0.195], ["O", "1a", 0.9644, 0.4627, 0.6315]], "relaxed_in": "r²SCAN+U (U = 2.4 eV on Ni)", "before_relaxation": {"source": "a calculated one from the Materials Project", "space_group": "P1", "cell": {"a": 4.511, "b": 5.303, "c": 6.772, "alpha": 98.57, "beta": 91.14, "gamma": 114.79}, "sites": [["Li", "1a", 0, 0, 0], ["Li", "1a", 0.1296, 0.2737, 0.4198], ["Li", "1a", 0.4236, 0.8658, 0.2944], ["Li", "1a", 0.5782, 0.1512, 0.7073], ["Ni", "1a", 0.3031, 0.5919, 0.8611], ["Si", "1a", 0.7233, 0.4181, 0.1416], ["Si", "1a", 0.8795, 0.7181, 0.5643], ["O", "1a", 0.0556, 0.6703, 0.0813], ["O", "1a", 0.2022, 0.9752, 0.51], ["O", "1a", 0.4246, 0.309, 0.9614], ["O", "1a", 0.6089, 0.5665, 0.3525], ["O", "1a", 0.6967, 0.8322, 0.7396], ["O", "1a", 0.7873, 0.1558, 0.195], ["O", "1a", 0.9619, 0.4658, 0.6309]]}}, "values": {"formation_energy_eV_per_atom": -2.538, "energy_above_hull_meV_per_atom": 45, "band_gap_eV": 3.52, "gap_is_direct": false, "least_direct_gap_eV": 3.55, "density_g_per_cm3": 3.05, "volume_Å3_per_atom": 9.9, "magnetic_order": "antiferromagnetic", "kind_of_order_is_decided_in_this_method": true, "net_moment_μB_per_formula_unit": 0.0, "dimensions_of_bonding": 3, "is_polar": true, "nearest_neighbours_Å": {"Si–O": 1.6, "Li–O": 1.89, "Ni–O": 1.96}, "neighbours": {"Li1, Li2, Li3 and Li4": "4 O at 1.89 to 2.15 Å [LiO₄ tetrahedron, uneven bonds, angles 100 to 120°]", "Ni": "4 O (2 at 1.96, 1 at 1.98 and 1 at 1.99 Å) [NiO₄, with angles of 100, 105, 116 and 136°]", "Si1 and Si2": "4 O at 1.60 to 1.70 Å [SiO₄ tetrahedron, angles 106 to 113°]", "O1, O3, O5 and O7": "1 Si at 1.63 Å, 2 Li at 1.94 to 2.03 Å and 1 Ni at 1.96 to 1.99 Å", "O2 and O6": "1 Si at 1.60 to 1.61 Å and 3 Li at 1.89 to 1.95 Å", "O4": "2 Si at 1.70 Å (119° apart) and 2 Li at 2.12 and 2.15 Å"}, "shortest_distances_of_other_pairs_Å": {"Li–Li": 2.85, "Li–Ni": 2.92, "Si–Si": 2.94, "Li–Si": 2.95, "Ni–Si": 3.03}, "lowest_mixture_of_other_formulas": [{"formula": "Li2SiO3", "space_group": "Cmc2_1", "share_of_atoms": 0.857, "formation_energy_eV_per_atom": -2.808, "structure_is_from": "the Materials Project"}, {"formula": "NiO", "space_group": "Fm-3m", "share_of_atoms": 0.143, "formation_energy_eV_per_atom": -1.234, "structure_is_from": "the Materials Project"}], "energy_above_that_mixture_meV_per_atom": 45}, "notes_on_the_results": {"notes": ["The lowest orders that were compared lie within 1 meV per magnetic atom of each other, so in this method the crystal would order only below about 10 K, if at all, unless other pairs of spins couple more strongly.", "Through their 4 O, Li1 and Li4 each share corners with 5 Li (Li–O–Li 97 to 114°), 3 Ni and 4 Si. Through their 4 O, Li2 and Li3 each share corners with 6 Li (Li–O–Li 92 to 114°), 1 Ni and 5 Si. Through its 4 O, Ni shares corners with 8 Li and 4 Si. Through its 4 O, each Si shares corners with 9 Li, 2 Ni and 1 Si (Si–O–Si 119°).", "Another structure of this formula, one from the Materials Project in space group Cc, lies 9 meV per atom below the crystal. That structure has a formation energy of −2.547 eV per atom and 10.0 Å³ per atom, and is listed with 28 atoms in its primitive cell. On its own mesh of k-points, that structure's gap is 3.5 eV in r²SCAN+U (a full calculation may find another magnetic order, and a gap that differs by about 1 eV).", "Occupations of the d shells' natural orbitals, out of 1 for each spin, with U = 2.4 eV on Ni: Ni, majority 1.00 × 3, 0.99 × 2 and minority 1.00 × 2, 0.99, 0.15, 0.09.", "The electrons with a U may settle in several states, and this is the lowest that a search found in this cell."]}, "run_times": {"relaxation_and_ground_state": ["The learned potential PET-OMat, first guess at the structure, which DFT may not use (14 atoms): 14 s on 4 vCPUs (AMD EPYC).", "r²SCAN+U single point, 12 runs (14 atoms): from 14 s (60 k-points, light settings) to 52 s (75 k-points, spin-polarised) on 4 vCPUs (Intel Xeon), summing to 6.9 min.", "r²SCAN+U single point, 12 runs (spin-polarised): from 5 s (28 atoms, 24 k-points, light settings) to 69 s (28 atoms, 147 k-points) on 16 vCPUs, summing to 4.0 min.", "r²SCAN+U search for the lowest filling of the orbitals, 2 runs (spin-polarised, light settings): 36 s (28 atoms, 12 k-points) and 43 s (14 atoms, 24 k-points) on 4 vCPUs (Intel Xeon).", "r²SCAN+U relaxation (14 atoms, 75 k-points, spin-polarised, 8 steps): 35 s on 16 vCPUs (Intel Xeon).", "r²SCAN+U single point with band energies, 3 runs (28 atoms, 147 k-points, spin-polarised): from 43 s (bands at 15 k-points) to 86 s (bands at 81 k-points) on 16 vCPUs (Intel Xeon), summing to 3.5 min.", "Together these used 2.7 vCPU-hours."]}}